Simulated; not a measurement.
{"formula": "Ba3FeIr2O9", "space_group": "P6_3/mmc", "property": "phonon spectrum", "method": {"name": "harmonic phonons by finite displacements in r²SCAN+U", "program": "The DFT code for the forces and phonopy 4.13 for the interpolation, with our own scripts for the force constants and sums", "known_error": "In our tests on crystals that r²SCAN makes magnetic metals, the highest optical frequency at Γ, without any longitudinal shift, was typically 4% from the measured one and at worst 19% (12 crystals), but it gave a stable ferromagnet (hcp Co) a large imaginary mode in two programs."}, "notes": ["The force constants are from frozen waves at 4 distinct wavevectors, on a superlattice that is at least 11 Å across. The softest waves were calculated again with more k-points.", "The electrons are smeared by 0.15 eV, which weakens any anomaly that comes from the Fermi surface.", "The sums over the modes are given whether or not the crystal survives to each temperature, and leave out anharmonicity, thermal expansion, the electrons' part and the spins' part.", "The k-points can move a metal's low modes far: in our tests a denser mesh raised one by half in one metal, and made a large imaginary one real in another.", "An instability that the Fermi surface causes between the calculated wavevectors could be missed, as could a weak one to a uniform strain.", "The Debye temperature is that of a Debye spectrum with the same mean frequency, and can lie far from the usual one, which rests on the sound waves.", "The dispersion's lines are in the reciprocal axes of the conventional cell, and run from Γ up to the wave that doubles the primitive cell. A point with * is interpolated, which is least sure for the lowest branches, and can make a real mode imaginary.", "The values leave out spin–orbit coupling.", "The remaining notes are on the crystal's structure and ground state.", "The magnetic orders were compared without spin–orbit coupling, which is strong on Ir, and can change which is lowest.", "r²SCAN+U can choose the wrong magnetic order, or give one to a crystal that really has none."], "caution": "Some of these results are doubtful; see the notes after them.", "structure": {"cell": {"a": 5.74, "c": 14.268}, "sites": [["Ba", "2b", 0, 0, 0.25], ["Ba", "4f", "1/3", "2/3", 0.0871], ["Fe", "2a", 0, 0, 0], ["Ir", "4f", "1/3", "2/3", 0.6563], ["O", "6h", 0.514, 0.028, 0.25], ["O", "12k", 0.1681, 0.3362, 0.58]], "relaxed_in": "r²SCAN+U (U = 2.5 eV on Fe)", "starting_structure": "a guess, made by putting other elements into another crystal's structure, and relaxing or resizing it with learned potentials"}, "values": {"has_imaginary_modes": false, "highest_frequency_cm-1": 719, "optical_frequencies_at_gamma_cm-1": [55, 55, 62, 62, 83, 83, 84, 86, 90, 99, 100, 101, 105, 105, 115, 115, 120, 120, 123, 123, 125, 125, 126, 128, 129, 129, 164, 172, 172, 185, 186, 208, 209, 214, 214, 230, 230, 231, 231, 232, 232, 242, 250, 262, 262, 264, 264, 283, 285, 285, 294, 304, 311, 330, 330, 335, 335, 347, 366, 367, 367, 368, 368, 432, 432, 436, 436, 460, 468, 523, 523, 533, 533, 536, 536, 552, 552, 552, 564, 564, 565, 565, 565, 601, 607, 716, 719], "frequencies_at_zone_boundary_cm-1": {"A": [29, 29, 29, 29, 60, 60, 77, 77, 77, 77, 88, 88, 97, 97, 110, 110, 110, 110, 112, 112, 121, 121, 121, 121, 127, 127, 127, 127, 146, 146, 189, 189, 190, 190, 190, 190, 226, 226, 228, 228, 228, 228, 229, 229, 255, 255, 255, 255, 273, 273, 273, 273, 296, 296, 302, 302, 333, 333, 333, 333, 358, 358, 367, 367, 367, 367, 433, 433, 433, 433, 465, 465, 527, 527, 527, 527, 546, 546, 546, 546, 559, 559, 563, 563, 563, 563, 604, 604, 717, 717], "M": [68, 73, 80, 80, 82, 82, 84, 85, 88, 88, 94, 95, 99, 99, 100, 101, 106, 109, 117, 120, 120, 122, 122, 126, 133, 136, 148, 164, 164, 164, 186, 193, 200, 203, 208, 214, 215, 222, 223, 233, 235, 247, 253, 256, 260, 260, 262, 265, 268, 290, 293, 300, 302, 303, 305, 307, 316, 328, 333, 341, 352, 364, 364, 367, 393, 397, 428, 440, 440, 443, 458, 460, 470, 478, 496, 507, 532, 533, 547, 555, 556, 563, 575, 576, 578, 581, 588, 593, 693, 699], "L": [72, 72, 80, 80, 80, 80, 86, 86, 88, 88, 96, 96, 96, 96, 101, 101, 104, 104, 118, 118, 121, 121, 129, 129, 131, 131, 155, 155, 175, 175, 180, 180, 202, 202, 209, 209, 217, 217, 234, 234, 240, 240, 256, 256, 261, 261, 264, 264, 284, 284, 286, 286, 302, 302, 306, 306, 325, 325, 335, 335, 360, 360, 365, 365, 395, 395, 434, 434, 445, 445, 458, 458, 487, 487, 491, 491, 533, 533, 549, 549, 563, 563, 575, 575, 579, 579, 591, 591, 696, 696]}, "dispersion_cm-1": {"(ζ, 0, 0)": {"ζ = 0": [0, 0, 0, 55, 55, 62, 62, 83, 83, 84, 86, 90, 99, 100, 101, 105, 105, 115, 115, 120, 120, 123, 123, 125, 125, 126, 128, 129, 129, 164, 172, 172, 185, 187, 208, 209, 214, 214, 230, 230, 231, 231, 232, 232, 242, 250, 262, 262, 264, 264, 283, 285, 285, 294, 304, 311, 330, 330, 335, 335, 347, 366, 367, 367, 368, 368, 432, 432, 436, 436, 460, 468, 523, 523, 533, 533, 536, 536, 552, 552, 552, 564, 564, 565, 565, 565, 601, 607, 716, 719], "ζ = 1/4*": [38, 43, 69, 69, 71, 76, 79, 83, 88, 90, 94, 98, 100, 100, 101, 104, 105, 107, 108, 121, 121, 122, 124, 126, 129, 131, 134, 136, 156, 169, 175, 187, 190, 200, 203, 213, 218, 220, 221, 221, 234, 238, 241, 247, 254, 263, 264, 271, 271, 274, 280, 283, 295, 299, 299, 307, 327, 328, 340, 342, 353, 359, 360, 367, 381, 386, 430, 437, 438, 438, 460, 465, 497, 500, 511, 513, 533, 536, 543, 545, 556, 562, 574, 575, 578, 579, 599, 602, 704, 707], "ζ = 1/2": [68, 73, 80, 80, 82, 82, 84, 85, 88, 88, 94, 95, 99, 99, 100, 101, 106, 109, 117, 120, 120, 122, 122, 126, 133, 136, 148, 164, 164, 164, 186, 193, 200, 203, 208, 214, 215, 222, 223, 233, 235, 247, 253, 256, 260, 260, 262, 265, 268, 290, 293, 300, 302, 303, 305, 307, 316, 328, 333, 341, 352, 364, 364, 367, 393, 397, 428, 440, 440, 443, 458, 460, 470, 478, 496, 507, 532, 533, 547, 555, 556, 563, 575, 576, 578, 581, 588, 593, 693, 699]}, "(ζ, ζ, 0)": {"ζ = 0": [0, 0, 0, 55, 55, 62, 62, 83, 83, 84, 86, 90, 99, 100, 101, 105, 105, 115, 115, 120, 120, 123, 123, 125, 125, 126, 128, 129, 129, 164, 172, 172, 185, 187, 208, 209, 214, 214, 230, 230, 231, 231, 232, 232, 242, 250, 262, 262, 264, 264, 283, 285, 285, 294, 304, 311, 330, 330, 335, 335, 347, 366, 367, 367, 368, 368, 432, 432, 436, 436, 460, 468, 523, 523, 533, 533, 536, 536, 552, 552, 552, 564, 564, 565, 565, 565, 601, 607, 716, 719], "ζ = 1/3*": [75, 75, 78, 81, 81, 84, 87, 87, 89, 89, 95, 95, 97, 97, 98, 105, 109, 109, 112, 114, 114, 133, 133, 138, 140, 140, 143, 162, 173, 173, 187, 187, 195, 196, 204, 204, 224, 224, 237, 237, 242, 245, 245, 257, 258, 270, 274, 278, 278, 280, 280, 289, 289, 296, 314, 324, 324, 324, 341, 341, 352, 352, 374, 374, 386, 394, 428, 440, 444, 444, 455, 455, 484, 484, 490, 490, 536, 539, 550, 550, 552, 557, 575, 575, 578, 578, 584, 584, 691, 704], "ζ = 1/2": [68, 73, 80, 80, 82, 82, 84, 85, 88, 88, 94, 95, 99, 99, 100, 101, 106, 109, 117, 120, 120, 122, 122, 126, 133, 136, 148, 164, 164, 164, 186, 193, 200, 203, 208, 214, 215, 222, 223, 233, 235, 247, 253, 256, 260, 260, 262, 265, 268, 290, 293, 300, 302, 303, 305, 307, 316, 328, 333, 341, 352, 364, 364, 367, 393, 397, 428, 440, 440, 443, 458, 460, 470, 478, 496, 507, 532, 533, 547, 555, 556, 563, 575, 576, 578, 581, 588, 593, 693, 699]}, "(0, 0, ζ)": {"ζ = 0": [0, 0, 0, 55, 55, 62, 62, 83, 83, 84, 86, 90, 99, 100, 101, 105, 105, 115, 115, 120, 120, 123, 123, 125, 125, 126, 128, 129, 129, 164, 172, 172, 185, 187, 208, 209, 214, 214, 230, 230, 231, 231, 232, 232, 242, 250, 262, 262, 264, 264, 283, 285, 285, 294, 304, 311, 330, 330, 335, 335, 347, 366, 367, 367, 368, 368, 432, 432, 436, 436, 460, 468, 523, 523, 533, 533, 536, 536, 552, 552, 552, 564, 564, 565, 565, 565, 601, 607, 716, 719], "ζ = 1/4*": [14, 14, 32, 44, 44, 70, 70, 79, 82, 82, 86, 90, 96, 100, 105, 106, 106, 114, 114, 120, 120, 120, 123, 123, 124, 124, 129, 129, 133, 165, 173, 177, 177, 200, 205, 205, 207, 218, 226, 226, 230, 230, 239, 242, 245, 245, 260, 260, 266, 266, 281, 281, 288, 297, 302, 308, 331, 331, 335, 335, 351, 364, 367, 367, 368, 368, 432, 432, 435, 435, 462, 468, 524, 524, 530, 530, 540, 540, 551, 551, 554, 563, 564, 564, 565, 565, 602, 606, 716, 718], "ζ = 1/2": [29, 29, 29, 29, 60, 60, 77, 77, 77, 77, 88, 88, 97, 97, 110, 110, 110, 110, 112, 112, 121, 121, 121, 121, 127, 127, 127, 127, 146, 146, 189, 189, 190, 190, 190, 190, 226, 226, 228, 228, 228, 228, 229, 229, 255, 255, 255, 255, 273, 273, 273, 273, 296, 296, 302, 302, 333, 333, 333, 333, 358, 358, 367, 367, 367, 367, 433, 433, 433, 433, 465, 465, 527, 527, 527, 527, 546, 546, 546, 546, 559, 559, 563, 563, 563, 563, 604, 604, 717, 717]}}, "density_of_states": {"bin_width_cm-1": 40, "percent_of_modes": [0, 5, 17, 9, 7, 7, 10, 7, 6, 5, 3, 4, 4, 6, 7, 1, 0, 2]}, "mean_frequency_cm-1": 289, "mean_frequency_by_element_cm-1": {"Ba": 99, "Fe": 210, "Ir": 189, "O": 383}, "debye_temperature_of_the_mean_frequency_K": 554, "widest_gap_cm-1": 84, "branch_groups": [{"branches": 66, "range_cm-1": [0, 397], "kinetic_energy_percent": {"O": 47, "Ba": 27, "Ir": 16}}, {"branches": 22, "range_cm-1": [428, 607], "kinetic_energy_percent": {"O": 95}}, {"branches": 2, "range_cm-1": [691, 719], "kinetic_energy_percent": {"O": 97}}], "zero_point_energy_meV_per_atom": 53.7, "vibrational_free_energy_meV_per_atom": {"50 K": 53, "100 K": 51, "200 K": 38, "298 K": 17, "600 K": -86, "1000 K": -279}, "vibrational_entropy_J_per_K_mol_atoms": {"50 K": 2.1, "100 K": 7.2, "200 K": 16.8, "298 K": 24.4, "600 K": 40.1, "1000 K": 52.4}, "isochoric_heat_capacity_J_per_K_mol_atoms": {"50 K": 4.6, "100 K": 10.3, "200 K": 17.4, "298 K": 20.6, "600 K": 23.7, "1000 K": 24.5}, "isochoric_specific_heat_at_298_K_J_per_g_K": 0.311, "mean_on_site_force_constant_N_per_m": {"Ba": 88, "Fe": 154, "Ir": 602, "O": 159}, "rms_displacement_along_one_axis_at_298_K_Å": {"Ba": 0.083, "Fe": 0.069, "Ir": 0.057, "O": 0.088}, "rms_displacement_along_one_axis_at_0_K_Å": {"Ba": 0.036, "Fe": 0.04, "Ir": 0.026, "O": 0.058}, "rms_displacement_by_axis_at_298_K_Å": {"Ba": {"c": 0.088, "perpendicular to c": 0.08}, "Fe": {"c": 0.069, "perpendicular to c": 0.069}, "Ir": {"c": 0.056, "perpendicular to c": 0.057}, "O": {"c": 0.089, "perpendicular to c": 0.087}}}, "ground_state": {"method": "r²SCAN+U", "program": "dft", "energy_above_hull_meV_per_atom": 0, "magnetic_order": "ferromagnetic"}, "notes_on_the_results": {"notes": ["The zone's boundary is listed only where a wave doubles the cell. The softest mode there has 43% of its kinetic energy on Ba, 36% on Ir and 15% on O, and moves the atoms mostly perpendicular to c.", "It's calculated as a metal, without LO–TO splitting, so if the real crystal has a gap, the top of each band of modes may be too low.", "The forces are those of its calculated ferromagnetic order at 0 K.", "The remaining notes are on the crystal's structure and ground state.", "The Ir ions lie on a symmetry axis and, by a rough count from the net moment, may have their d level partly filled. Uniform strains that split it led to no clearly lower state, but no run started from a Jahn–Teller distortion that alternates from ion to ion. So r²SCAN+U could have missed a gap that needs such a distortion, or an order of the orbitals or charges.", "The crystal comes out as a metal with its U, which suits insulators: a U favours moments, and an order of charges or orbitals that would open a gap can be missed.", "Spin–orbit coupling takes the ground state's density of states at the Fermi level from 0.23 to 0.32 per eV per atom."]}, "run_times": {"this_property": ["r²SCAN+U single point, 57 runs (spin-polarised): from 32 s (30 atoms, 192 k-points) to 9.7 min (60 atoms, 200 k-points) on 16 vCPUs, summing to 4.0 h.", "phonopy, phonon spectrum and thermal properties from given force constants (30 atoms): 3 s on 4 vCPUs (AMD EPYC).", "phonopy, phonon density of states from given force constants (30 atoms): 2 s on 4 vCPUs (AMD EPYC).", "phonopy, phonon dispersion from given force constants (30 atoms): 2 s on 4 vCPUs (AMD EPYC).", "Together these used 65 vCPU-hours."]}}